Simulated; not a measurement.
{"formula": "K2NaVCl6", "space_group": "Fm-3m", "property": "relaxed structure and formation energy", "method": {"name": "r²SCAN+U+rVV10 (U = 1 eV on V)", "program": "dft", "known_error": "On oxides and halides with a U in our tests, it missed measured formation enthalpies by 0.03 eV per atom and volumes by 2% on average. Its competing phases and elements may have used any of our builds. Put on one zero, their energies agreed within 0.13 meV per atom in nine of ten, but about one magnetic run in fifty ended in another state."}, "notes": ["A learned potential took the relaxation's first steps, and DFT finished it. No distortion of lower symmetry was looked for, except any that an order of spins or orbitals brings, so the crystal may be unstable against one.", "The hull is built from a list of measured and predicted phases of these elements, in the same method. Most of those were relaxed by a learned potential and then loosely by DFT, which in a few left the potential's cell as it was.", "The energies of the metals with a U, and of O₂, F₂ and Cl₂, each have a shift that is fitted to measured formation enthalpies.", "The formation energy is relative to bcc K, bcc Na, V's fitted energy and Cl₂'s fitted energy.", "Our list of phases has no other structure of this formula, so none was compared.", "Its gap is called direct or indirect in the zone of the magnetic cell, which is twice as large as the crystal's primitive cell and folds its bands.", "In our tests on five chlorides and bromides, the gap in r²SCAN with a U was up to 1.5 eV too narrow.", "r²SCAN+U+rVV10 can choose the wrong magnetic order, or give one to a crystal that really has none."], "caution": "Some of these results are doubtful; see the notes after them.", "structure": {"cell": {"a": 10.033}, "sites": [["K", "8c", 0.25, 0.25, 0.25], ["Na", "4a", 0, 0, 0], ["V", "4b", 0.5, 0.5, 0.5], ["Cl", "24e", 0.2632, 0, 0]], "relaxed_in": "r²SCAN+U+rVV10 (U = 1 eV on V)", "before_relaxation": {"source": "a calculated one from the Alexandria database", "space_group": "Fm-3m", "cell": {"a": 10.222}, "sites": [["K", "8c", 0.25, 0.25, 0.25], ["Na", "4a", 0, 0, 0], ["V", "4b", 0.5, 0.5, 0.5], ["Cl", "24e", 0.2665, 0, 0]]}}, "values": {"formation_energy_eV_per_atom": -1.93, "energy_above_hull_meV_per_atom": 16, "band_gap_eV": 1.57, "gap_is_direct": false, "least_direct_gap_eV": 1.64, "density_g_per_cm3": 2.4, "volume_Å3_per_atom": 25.25, "magnetic_order": "antiferromagnetic", "kind_of_order_is_decided_in_this_method": false, "net_moment_μB_per_formula_unit": 0.0, "dimensions_of_bonding": 3, "is_polar": false, "nearest_neighbours_Å": {"V–Cl": 2.38, "Na–Cl": 2.64, "K–Cl": 3.55}, "neighbours": {"K": "12 Cl at 3.55 Å [KCl₁₂ cuboctahedron]", "Na": "6 Cl at 2.64 Å [NaCl₆ octahedron]", "V": "6 Cl at 2.38 Å [VCl₆ octahedron]", "Cl": "1 V at 2.38 Å, 1 Na at 2.64 Å and 4 K at 3.55 Å"}, "lowest_mixture_of_other_formulas": [{"formula": "K3VCl6", "space_group": "P2_1/c", "share_of_atoms": 0.667, "formation_energy_eV_per_atom": -1.991, "structure_is_by_analogy": true}, {"formula": "NaCl", "space_group": "Fm-3m", "share_of_atoms": 0.2, "formation_energy_eV_per_atom": -2.091, "structure_is_from": "the Materials Project"}, {"formula": "VCl3", "space_group": "P-1", "share_of_atoms": 0.133, "formation_energy_eV_per_atom": -1.498, "structure_is_from": "the Materials Project"}], "energy_above_that_mixture_meV_per_atom": 16}, "notes_on_the_results": {"notes": ["Through its 6 Cl, Na shares corners with 6 V. Through its 6 Cl, V shares corners with 6 Na. That count leaves out K.", "The magnetic order is undecided, since the lowest states are too close to rank with confidence. The spins lie 7.1 Å or more apart and hardly couple, so they would be paramagnetic at all but the lowest temperatures.", "The gap depends on the order: in r²SCAN+U+rVV10 and on the same k-points, another state, with a net moment of 2.0 μB per formula unit, has a gap that is 0.16 eV narrower.", "Occupations of the d shells' natural orbitals, out of 1 for each spin, with U = 1 eV on V: V, majority 0.99 × 2, 0.28 × 2, 0.13 and minority 0.23 × 2, 0.09, 0.07 × 2.", "The electrons with a U may settle in several states, and this is the lowest that a search found in this cell. The orbitals with a U have less symmetry than the starting structure, and the atoms were free to follow."]}, "run_times": {"relaxation_and_ground_state": ["The learned potential PET-OMat, first guess at the structure, which DFT may not use (10 atoms): 9 s on 4 vCPUs (AMD EPYC).", "r²SCAN+U+rVV10 single point (10 atoms, 4×4×4 k-mesh, spin-polarised): 52 s on 4 vCPUs (Intel Xeon).", "r²SCAN+U+rVV10 search for the lowest filling of the orbitals, 2 runs (spin-polarised, light settings): 39 s (20 atoms, 4 k-points) and 2.2 min (10 atoms, 2×2×2 k-mesh) on 4 vCPUs (Intel Xeon).", "r²SCAN+U+rVV10 single point, 8 runs: from 12 s (10 atoms, 50 k-points, light settings) to 48 s (10 atoms, 4×4×4 k-mesh, spin-polarised) on 4 vCPUs (Intel Xeon), summing to 3.9 min.", "r²SCAN+U+rVV10 single point, 2 runs (20 atoms, 32 k-points, spin-polarised, light settings): 12 to 15 s each on 16 vCPUs (Intel Xeon).", "r²SCAN+U+rVV10 relaxation, 5 runs (spin-polarised): from 9 s (10 atoms, 50 k-points, 2 steps) to 63 s (20 atoms, 108 k-points, 2 steps) on 16 vCPUs, summing to 1.9 min.", "r²SCAN+U+rVV10 single point with band energies, 2 runs (20 atoms, 108 k-points, spin-polarised): 56 s (bands at 55 k-points) and 62 s (bands at 45 k-points) on 16 vCPUs (Intel Xeon).", "Together these used 1.7 vCPU-hours."]}}